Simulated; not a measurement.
{"formula": "KTlTcBr6", "space_group": "P-31c", "property": "Bader charges", "method": {"name": "r²SCAN+rVV10, with Bader's analysis of the density", "program": "our DFT code", "known_error": "In our tests on over 100 crystals, our DFT code's and VASP's mean charges of an element differed by 0.01 e in the median, and by about 0.3 e at most, in perchlorates, where our DFT code's match a calculation with all the electrons."}, "notes": ["A Bader charge is not an oxidation state: in a salt it's usually smaller, and in an alloy it also counts how the atoms share the space.", "Our own script averages the atoms' charges, and gives any maximum of the density on a bond between two like atoms of a non-metal or metalloid to those atoms.", "The values leave out spin–orbit coupling.", "The remaining notes are on the crystal's structure and ground state.", "Without a U, the gap in r²SCAN+rVV10 of a compound with moments on an open d shell can be several times too narrow.", "r²SCAN+rVV10 can choose the wrong magnetic order, or give one to a crystal that really has none."], "values": {"mean_charges_e": {"K": 0.85, "Tl": 0.73, "Tc": 1.44, "Br": -0.5}, "mean_basin_volumes_Å3": {"K": 22.4, "Tl": 33.3, "Tc": 13.9, "Br": 38.8}}, "structure": {"cell": {"a": 7.76, "c": 11.879}, "sites": [["K", "2c", "1/3", "2/3", 0.25], ["Tl", "2b", 0, 0, 0], ["Tc", "2d", "2/3", "1/3", 0.25], ["Br", "12i", 0.0692, 0.4019, 0.6266]], "relaxed_in": "r²SCAN+rVV10", "starting_structure": "a calculated one from the Alexandria database"}, "ground_state": {"method": "r²SCAN+rVV10", "program": "our DFT code", "energy_above_hull_meV_per_atom": 90, "magnetic_order": "antiferromagnetic"}, "notes_on_the_results": {"notes": ["The basins leave out 2% of the cell, where the density is under 0.001 electrons per bohr³."]}, "run_times": {"this_property": ["Our DFT code, r²SCAN+rVV10 single point with Bader charges (18 atoms, 81 k-points, spin-polarised): 54 s on 16 vCPUs (Intel Xeon)."]}}